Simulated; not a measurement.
{"formula": "Mg6SeS5", "space_group": "C2/m", "property": "point defect", "of": {"defect": "Li on Mg's site", "site": ["Mg", "4i", 0.2568, 0, 0.7463]}, "method": {"name": "DD-RSH-CAM supercell at one k-point, with the atoms held where r²SCAN left them after a search in PBEsol, and corrected for its size", "program": "VASP 6.6.1, with our DFT code for the band gap and the permittivities, and pydefect 0.10.1 for the correction", "known_error": "Four deep acceptors' levels were 0.4 to 1.2 eV deeper than measured."}, "notes": ["This Li has no valence electron left to give once the defect's charge is −1, so at +1 the further holes are on the host's atoms, some of which may have formed a new bond. Only the nearest neighbours are listed, so longer bonds may be left out.", "The remaining notes are on the crystal's structure and ground state.", "The gap in r²SCAN is typically 20 to 30% too narrow, by our tests."], "caution": "Some of these results are doubtful; see the notes after them.", "structure": {"cell": {"a": 6.43, "b": 11.138, "c": 6.428, "beta": 109.47}, "sites": [["Mg", "4i", 0.2568, 0, 0.7463], ["Mg", "8j", 0.245, 0.3293, 0.7475], ["Se", "2a", 0, 0, 0], ["S", "2d", 0, 0.5, 0.5], ["S", "4g", 0, 0.3336, 0], ["S", "4h", 0, 0.1667, 0.5]], "relaxed_in": "r²SCAN", "starting_structure": "a calculated one from the Alexandria database"}, "values": {"host_band_gap_eV": 4.13, "stable_charges": [1, -1], "further_charges_may_be_stable": true, "transition_levels": [{"charges": "+1/-1", "above_valence_band_eV": 0.49, "below_conduction_band_eV": 3.64}]}, "ground_state": {"method": "r²SCAN", "program": "our DFT code", "energy_above_hull_meV_per_atom": 9, "magnetic_order": "none"}, "notes_on_the_results": {"notes": ["Charges from +1 to −1 were calculated, in a supercell of 48 atoms whose images lie 9.8 Å apart. There, at one mean-value k-point, away from Γ, VASP relaxed eight defect structures with PBEsol, and then, with r²SCAN, the best at each charge that the defect held. A relaxation stops, often at its first step in the second functional, once it is predicted to gain under 4 meV more in the first or 8 meV in the second, and that gain is counted. One that runs out of steps may have up to 50 meV left. The size correction (after Kumagai and Oba) uses a static permittivity of 15.3. Of two sites it is on the one that is lowest at a charge of −1, by 0.01 eV in PBEsol. Its other charges were started only there, and on another site its levels may differ.", "VASP then ran DD-RSH-CAM on three of the defect's structures and on the perfect cell, with the atoms held. Those are the states that were stable in r²SCAN or might become so, and the hybrid hasn't tested any other charge. The valence-band top is the perfect cell's highest level, moved by r²SCAN's step from its k-point to the true top, and the gap of 4.1 eV is DD-RSH-CAM's by our DFT code. DD-RSH-CAM's share of exact exchange falls from 100% at short range to 20% at long range, which is the inverse of the crystal's electronic permittivity, and is half way between at 0.4 Å.", "As the Fermi level rises through the gap, the defect's charge goes from +1 to −1. (+1/−1) lies 0.49 eV above the valence-band top and 3.64 eV below the conduction-band bottom. It takes more than one electron at once, but there the charge 0 lies 0.04 eV higher, so near that a negative U isn't shown.", "Counting from the valence-band top, the study from r²SCAN's energies, in HSE06's gap of 3.5 eV, has (0/−1) at 0.52 eV. That puts (0/−1) 3.02 eV below HSE06's conduction-band bottom. That study's energy at a charge of 0 isn't plain r²SCAN's, whose self-interaction tends to spread a carrier. The trapped hole's energy is taken from its orbital, as calculated in the same structure without that carrier.", "At a charge of −1, it has 5 S at 2.59 to 2.70 Å and 1 Se at 2.70 Å, where Mg had 5 S at 2.57 to 2.63 Å and 1 Se at 2.68 Å. At a charge of +1, it has 5 S at 2.40 to 2.80 Å and 1 Se at 2.48 Å, where Mg had 5 S at 2.57 to 2.63 Å and 1 Se at 2.68 Å, and lies 0.4 Å off the site, and 2 S atoms have moved 0.8 Å towards the defect's site.", "With self-interaction taken out, the study in r²SCAN traps a hole 0.52 eV from the valence-band top, at a charge of 0. Methods can differ by half an eV or more on such a carrier, even on one structure.", "No starting structure put a second hole into the first one's distortion, so a state with two may lie lower than any here, which would deepen its level or add one."]}, "run_times": {"this_property": ["Our DFT code, r²SCAN DFPT permittivity and Born charges with their ground state (12 atoms, 36 k-points, further k-points of its own for the field's response): 26 s on 16 vCPUs (AMD EPYC).", "Our DFT code, RPA@r²SCAN dielectric matrix at one q-point with its ground state (12 atoms, 3 k-points, 905 empty bands, 150 eV screening cutoff): 12 s on 16 vCPUs (AMD EPYC).", "Our DFT code, DD-RSH-CAM single point (12 atoms, 3×3×3 k-mesh): 24 s on 16 vCPUs (AMD EPYC).", "Our DFT code, DD-RSH-CAM's screened stand-in single point with band energies (12 atoms, 3×3×3 k-mesh, bands at 3 k-points): 45 s on 16 vCPUs (AMD EPYC).", "Our DFT code, r²SCAN single point (12 atoms, 36 k-points): 8 s on 4 vCPUs (AMD EPYC).", "Our DFT code, HSE06 single point with band energies (12 atoms, 3×3×3 k-mesh, bands at 3 k-points): 40 s on 16 vCPUs (AMD EPYC).", "Our DFT code, r²SCAN single point with band energies (12 atoms, 100 k-points, bands at 4 k-points): 9 s on 4 vCPUs (AMD EPYC).", "Our DFT code, r²SCAN DFPT Γ-point phonons, permittivity and Born charges with their ground state (12 atoms, 36 k-points, further k-points of its own for the field's response): 37 s on 16 vCPUs (AMD EPYC).", "pydefect, finite-size charge corrections, 16 runs: 1 to 2 s each on 4 vCPUs, summing to 26 s.", "Its runs, timed or not, include those on the perfect crystal, and the semilocal search for the defect's structures."]}}